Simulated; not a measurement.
{"formula": "Zr3C", "space_group": "R-3m", "property": "electric field gradients and quadrupole couplings", "method": {"name": "r²SCAN", "program": "dft", "known_error": "In our tests on 74 crystals, 83 quadrupole couplings of various elements lay typically 10% from the measured ones, and within 25% four times in five, though small ones can be far off."}, "notes": ["The gradients are for atoms at rest. Vzz is the tensor's principal value of largest size. A coupling is the size of eQVzz/h, for the isotope's tabulated quadrupole moment Q (Stone, IAEA, INDC(NDS)-0833, 2021). A site's number counts its element's sites in the structure's order."], "caution": "Some of these results are doubtful; see the notes after them.", "structure": {"cell": {"a": 3.286, "c": 24.227}, "sites": [["Zr", "3a", 0, 0, 0], ["Zr", "6c", 0, 0, 0.2207], ["C", "3b", 0, 0, 0.5]], "relaxed_in": "r²SCAN", "starting_structure": "a calculated one from the Alexandria database"}, "values": {"sites": {"Zr1": {"Vzz_1e21_V_per_m2": -0.31, "asymmetry": 0.0, "Vzz_axis": "along c", "isotope": "91Zr", "quadrupole_coupling_size_MHz": 1.32, "highest_NQR_line_MHz": 0.397}, "Zr2": {"Vzz_1e21_V_per_m2": -0.74, "asymmetry": 0.0, "Vzz_axis": "along c", "isotope": "91Zr", "quadrupole_coupling_size_MHz": 3.14, "highest_NQR_line_MHz": 0.941}, "C": {"Vzz_1e21_V_per_m2": 0.21, "asymmetry": 0.0}}}, "ground_state": {"method": "r²SCAN", "program": "dft", "energy_above_hull_meV_per_atom": 82, "magnetic_order": "none"}, "notes_on_the_results": {"notes": ["At C, a coarser mesh of k-points may change the gradient by up to a quarter, or by 0.04 × 10²¹ V/m² where it is small."]}, "run_times": {"this_property": ["r²SCAN single point with electric field gradients, 2 runs (4 atoms): 8 s (6,272 k-points) and 19 s (15,125 k-points) on 16 vCPUs (AMD EPYC)."]}}